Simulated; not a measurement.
{"series": "Exchange of F in MF3 with NH3, in the gas", "what_changes": "the central atom, M", "about": "These values are gathered from the members' own records, and the series may have further members that aren't given here. A pair of members is compared in the methods that have both. The methods disagree on it if two put it in opposite orders, each by more than any stated margin, and it's otherwise too close to tell if one is within that margin. Signs are counted likewise. A percentage is null where the mean size is within the margin. Agreement between methods doesn't show that they're right.", "quantities": [{"quantity": "the reaction's enthalpy at 298 K, in kJ/mol", "methods_and_checks": ["Single points, in Gaussian bases, on PBE0-D3(BJ) structures, with shared vibrational and spin–orbit terms. CCSD(T) is in a triple-zeta basis, with MP2's correction to quadruple zeta. A member may never have been made. The check that follows covers only the members that are marked as within it. On 30 measured exchange enthalpies (nearly all the mean, per ligand, of replacing all of a centre's halides, methyls or hydrides with HF or water), ωB97M-V is off by a mean of 5 kJ/mol (11%), and passes the marks that were set beforehand."], "members": [{"member": "ScF3", "ωB97M-V": 115.2, "PBE0-D3(BJ)": 112.6, "r²SCAN-D4": 119.3, "ωB97M(2)": 117.1, "CCSD(T)": 110.3}, {"member": "YF3", "ωB97M-V": 127.0, "PBE0-D3(BJ)": 123.5, "r²SCAN-D4": 129.9, "ωB97M(2)": 127.3, "CCSD(T)": 120.6}, {"member": "LaF3", "ωB97M-V": 140.5, "PBE0-D3(BJ)": 136.7, "r²SCAN-D4": 144.9, "ωB97M(2)": 139.5, "CCSD(T)": 131.7}, {"member": "RuF3", "note": "In ωB97M-V the quartet of RuF2(NH2) is only 10 kJ/mol higher, which is too little to be sure of its spin. The DFT code warned of RuF2(NH2) in CCSD(T) (reference not lowest), so that method's value is less sure.", "ωB97M-V": -14.8, "PBE0-D3(BJ)": -15.5, "r²SCAN-D4": -11.1, "ωB97M(2)": -27.5, "CCSD(T)": -33.8}, {"member": "RhF3", "note": "The methods disagree on the spin of RhF2(NH2): the singlet is lower in ωB97M(2). Every value is for the triplet. The DFT code warned of RhF3 in CCSD(T) (reference not lowest), so that method's value is less sure. CCSD(T) is unsure for RhF2(NH2), whose T1 diagnostic is 0.048.", "ωB97M-V": -57.7, "PBE0-D3(BJ)": -56.2, "r²SCAN-D4": -42.2, "ωB97M(2)": -59.2, "CCSD(T)": -64.5}, {"member": "IrF3", "note": "In ωB97M-V the triplet of IrF2(NH2) is only 16 kJ/mol higher, which is too little to be sure of its spin. The DFT code warned of IrF3 in CCSD(T) (reference not lowest), so that method's value is less sure.", "ωB97M-V": -67.3, "PBE0-D3(BJ)": -77.1, "r²SCAN-D4": -63.3, "ωB97M(2)": -86.6, "CCSD(T)": -91.2}, {"member": "BF3", "ωB97M-V": 21.4, "PBE0-D3(BJ)": 18.1, "r²SCAN-D4": 24.8, "ωB97M(2)": 21.6, "CCSD(T)": 24.2}, {"member": "AlF3", "ωB97M-V": 72.2, "PBE0-D3(BJ)": 69.5, "r²SCAN-D4": 76.0, "ωB97M(2)": 73.0, "CCSD(T)": 76.3}, {"member": "GaF3", "ωB97M-V": 18.1, "PBE0-D3(BJ)": 16.3, "r²SCAN-D4": 23.0, "ωB97M(2)": 19.2, "CCSD(T)": 13.8}, {"member": "InF3", "ωB97M-V": 25.0, "PBE0-D3(BJ)": 21.3, "r²SCAN-D4": 30.1, "ωB97M(2)": 24.3, "CCSD(T)": 16.7}, {"member": "PF3", "ωB97M-V": 49.3, "PBE0-D3(BJ)": 42.1, "r²SCAN-D4": 51.2, "ωB97M(2)": 49.2, "CCSD(T)": 48.3}, {"member": "AsF3", "ωB97M-V": 44.9, "PBE0-D3(BJ)": 39.7, "r²SCAN-D4": 48.9, "ωB97M(2)": 44.4, "CCSD(T)": 37.7}, {"member": "SbF3", "ωB97M-V": 59.7, "PBE0-D3(BJ)": 55.4, "r²SCAN-D4": 65.3, "ωB97M(2)": 59.4, "CCSD(T)": 52.8}, {"member": "BiF3", "ωB97M-V": 58.0, "PBE0-D3(BJ)": 53.8, "r²SCAN-D4": 63.6, "ωB97M(2)": 57.7, "CCSD(T)": 49.6}], "agreement": {"margin": 4.0, "all methods": {"on_each_member's_sign": {"agree": 14, "disagree": 0}, "on_each_pair's_order": {"agree": 85, "disagree": 1, "too_close_to_tell": 5}}, "PBE0-D3(BJ) against ωB97M-V": {"on_each_member's_sign": {"agree": 14, "disagree": 0}, "on_each_pair's_order": {"agree": 87, "disagree": 0, "too_close_to_tell": 4}, "mean_difference": -3.66, "mean_absolute_difference_as_percent_of_the_mean_size": 6.2, "mean_absolute_difference_in_changes_between_members_as_percent_of_their_mean_size": 4.1}, "r²SCAN-D4 against ωB97M-V": {"on_each_member's_sign": {"agree": 14, "disagree": 0}, "on_each_pair's_order": {"agree": 87, "disagree": 0, "too_close_to_tell": 4}, "mean_difference": 4.92, "mean_absolute_difference_as_percent_of_the_mean_size": 7.9, "mean_absolute_difference_in_changes_between_members_as_percent_of_their_mean_size": 3.7}, "ωB97M(2) against ωB97M-V": {"on_each_member's_sign": {"agree": 14, "disagree": 0}, "on_each_pair's_order": {"agree": 88, "disagree": 0, "too_close_to_tell": 3}, "mean_difference": -2.29, "mean_absolute_difference_as_percent_of_the_mean_size": 4.7, "mean_absolute_difference_in_changes_between_members_as_percent_of_their_mean_size": 7.0}, "CCSD(T) against ωB97M-V": {"on_each_member's_sign": {"agree": 14, "disagree": 0}, "on_each_pair's_order": {"agree": 86, "disagree": 0, "too_close_to_tell": 5}, "mean_difference": -7.07, "mean_absolute_difference_as_percent_of_the_mean_size": 12.9, "mean_absolute_difference_in_changes_between_members_as_percent_of_their_mean_size": 11.0}}}, {"quantity": "the saddle point's enthalpy over the separate reactants at 298 K, in kJ/mol", "methods_and_checks": ["Single points, in Gaussian bases, on PBE0-D3(BJ) structures, with shared vibrational and spin–orbit terms. CCSD(T) is in a triple-zeta basis, with MP2's correction to quadruple zeta. A member may never have been made. The check that follows covers only the members that are marked as within it. A check on 9 measured activation energies (of β-hydride elimination from alkyls of B, Al and Ga, and of the decay of SiH4, Si2H6 and GeH4) missed its marks, as only 5 gave a saddle in PBE0. With ωB97M-V added for such saddles, 9 of the same cases give one, and ωB97M-V is off by a mean of 10 kJ/mol (6.3%), and most on Si2H6, whose saddle lies under its products. Its changes between like molecules are 83% off, and too few are clear for a verdict. Any complex of the two reactants isn't calculated here. Where a Lewis acid meets a base such as NH3 or H2O, the barrier from their complex can be higher by 100 kJ/mol or more."], "members": [{"member": "RuF3", "note": "The saddle lies below the separate reactants, which first bind to each other. The saddle is a quartet, and leads to products of that spin or to their complex. Reaching the doublet product needs a change of spin, and a saddle in that spin may lie lower. In enthalpy the saddle lies below the separate products, so parting those takes more than this barrier. In ωB97M-V the quartet of RuF2(NH2) is only 10 kJ/mol higher, which is too little to be sure of its spin. Its own record has more doubts.", "ωB97M-V": -45.5, "PBE0-D3(BJ)": -52.6, "r²SCAN-D4": -53.6, "ωB97M(2)": -43.6, "CCSD(T)": -51.5}, {"member": "RhF3", "note": "PBE0-D3(BJ) gave no saddle here that could be followed down to both sides, so for this barrier the structures and vibrations of the saddle and the reactants are ωB97M-V's. The saddle lies below the separate reactants, which first bind to each other. In enthalpy the saddle lies below the separate products, so parting those takes more than this barrier. The methods disagree on the spin of RhF2(NH2): the singlet is lower in ωB97M(2). Every value is for the triplet. The DFT code warned of RhF3 in CCSD(T) (reference not lowest), so that method's value is less sure. Its own record has more doubts.", "ωB97M-V": -65.4, "PBE0-D3(BJ)": -65.8, "r²SCAN-D4": -60.0, "ωB97M(2)": -59.3, "CCSD(T)": -68.1}, {"member": "BF3", "ωB97M-V": 58.0, "PBE0-D3(BJ)": 50.4, "r²SCAN-D4": 48.8, "ωB97M(2)": 63.1, "CCSD(T)": 68.6}, {"member": "PF3", "ωB97M-V": 109.4, "PBE0-D3(BJ)": 97.5, "r²SCAN-D4": 96.4, "ωB97M(2)": 113.7, "CCSD(T)": 120.9}, {"member": "AsF3", "ωB97M-V": 55.8, "PBE0-D3(BJ)": 44.0, "r²SCAN-D4": 43.6, "ωB97M(2)": 59.9, "CCSD(T)": 60.4}, {"member": "SbF3", "note": "In enthalpy the saddle lies below the separate products, so parting those takes more than this barrier.", "ωB97M-V": 31.6, "PBE0-D3(BJ)": 20.8, "r²SCAN-D4": 22.0, "ωB97M(2)": 35.2, "CCSD(T)": 32.8}, {"member": "BiF3", "note": "In enthalpy the saddle lies below the separate products, so parting those takes more than this barrier.", "ωB97M-V": 10.3, "PBE0-D3(BJ)": -1.0, "r²SCAN-D4": 1.5, "ωB97M(2)": 13.5, "CCSD(T)": 9.4}], "agreement": {"margin": 4.0, "all methods": {"on_each_member's_sign": {"agree": 6, "disagree": 0, "too_close_to_tell": 1}, "on_each_pair's_order": {"agree": 20, "disagree": 0, "too_close_to_tell": 1}}, "PBE0-D3(BJ) against ωB97M-V": {"on_each_member's_sign": {"agree": 6, "disagree": 0, "too_close_to_tell": 1}, "on_each_pair's_order": {"agree": 20, "disagree": 0, "too_close_to_tell": 1}, "mean_difference": -8.7, "mean_absolute_difference_as_percent_of_the_mean_size": 16.2, "mean_absolute_difference_in_changes_between_members_as_percent_of_their_mean_size": 6.1}, "r²SCAN-D4 against ωB97M-V": {"on_each_member's_sign": {"agree": 6, "disagree": 0, "too_close_to_tell": 1}, "on_each_pair's_order": {"agree": 20, "disagree": 0, "too_close_to_tell": 1}, "mean_difference": -7.93, "mean_absolute_difference_as_percent_of_the_mean_size": 17.6, "mean_absolute_difference_in_changes_between_members_as_percent_of_their_mean_size": 8.3}, "ωB97M(2) against ωB97M-V": {"on_each_member's_sign": {"agree": 7, "disagree": 0}, "on_each_pair's_order": {"agree": 20, "disagree": 0, "too_close_to_tell": 1}, "mean_difference": 4.04, "mean_absolute_difference_as_percent_of_the_mean_size": 7.5, "mean_absolute_difference_in_changes_between_members_as_percent_of_their_mean_size": 2.2}, "CCSD(T) against ωB97M-V": {"on_each_member's_sign": {"agree": 7, "disagree": 0}, "on_each_pair's_order": {"agree": 20, "disagree": 0, "too_close_to_tell": 1}, "mean_difference": 2.61, "mean_absolute_difference_as_percent_of_the_mean_size": 10.0, "mean_absolute_difference_in_changes_between_members_as_percent_of_their_mean_size": 10.9}}}]}